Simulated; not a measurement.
{"formula": "Mg3AgAu", "space_group": "C2/m", "property": "plasma frequency and Fermi velocity", "method": {"name": "r²SCAN", "program": "The DFT code and BoltzTraP2 26.3.1", "known_error": "In our tests on 28 metals, its plasma frequencies missed the measured ones by 13% in the median and were mostly too high, most of all in the magnets Fe and FeSn, at 1.7 and 2.6 times the measured."}, "notes": ["BoltzTraP2 interpolated the bands from 6804 irreducible k-points. The sums over the Fermi surface are at 300 K, without spin–orbit coupling. The plasma frequency is Drude's, unscreened. All electrons are taken to have one mean free path λ, which isn't calculated. Correlations that make electrons heavier are left out."], "structure": {"cell": {"a": 16.733, "b": 3.369, "c": 6.729, "beta": 101.7}, "sites": [["Mg", "4i", 0.0001, 0, 0.2692], ["Mg", "4i", 0.1882, 0, 0.8476], ["Mg", "4i", 0.1908, 0, 0.342], ["Ag", "4i", 0.4068, 0, 0.9516], ["Au", "4i", 0.3935, 0, 0.4489]], "relaxed_in": "r²SCAN", "starting_structure": "a calculated one from the Alexandria database"}, "values": {"plasma_frequency_eV": 7.1, "rms_fermi_velocity_1e5_m_per_s": 11.5, "resistivity_times_mean_free_path_1e-16_ohm_m2": 11.6, "lowest_plasma_frequency_eV": 6.91, "highest_plasma_frequency_eV": 7.34, "resistivity_times_mean_free_path_along_best_axis_1e-16_ohm_m2": 10.9, "resistivity_times_mean_free_path_along_worst_axis_1e-16_ohm_m2": 12.3}, "ground_state": {"method": "r²SCAN", "program": "dft", "energy_above_hull_meV_per_atom": 45, "magnetic_order": "none"}, "notes_on_the_results": {"notes": ["The plasma frequency is 7.34 eV along c, 7.03 along b and 6.91 normal to the bc plane, with a root mean square of 7.10. On their own k-mesh, these sums have 0.27 states per eV and atom at the Fermi level.", "The resistivity times λ is 10.9 × 10⁻¹⁶ Ω m² at 4° from c, 11.7 along b and 12.3 at 4° from the normal to the bc plane, with a harmonic mean of 11.6."]}, "run_times": {"this_property": ["r²SCAN single point with band energies, 15 runs (10 atoms, 240 k-points): from 6 s (bands at 109 k-points) to 29 s (bands at 1,134 k-points) on 16 vCPUs, summing to 5.1 min.", "BoltzTraP2, band interpolation and Boltzmann transport, 4 runs (10 atoms, 6 bands): from 12 s (109 irreducible k-points) to 45 s (2,430 irreducible k-points) on 4 vCPUs (AMD EPYC), summing to 85 s.", "BoltzTraP2, band interpolation and Boltzmann transport (10 atoms, 6 bands, 6,804 irreducible k-points): 3.7 min on 32 vCPUs (AMD EPYC).", "Together these used 3.4 vCPU-hours."]}}